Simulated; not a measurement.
{"formula": "NaGe(CO3)(PO4)", "space_group": "P2_1/m", "property": "spin–orbit splittings at the band edges", "method": {"name": "r²SCAN with spin–orbit coupling", "program": "dft", "known_error": "In our tests on 11 semiconductors with no atom heavier than tellurium, r²SCAN's split-off energies were typically 5% under the measured ones (in Carrier and Wei, arXiv:cond-mat/0403409), while its gaps are usually too narrow, and its spin splittings have had only one test against measurement (Sakano et al., arXiv:1205.3005)."}, "notes": ["The bands, and so the gap, were made self-consistent with spin–orbit coupling, with no atom moved.", "The crystal has an inversion, which with time reversal keeps every level twofold, so no band's spins are split.", "Coordinates of k are in the reciprocal axes of the conventional cell.", "The remaining notes are on the crystal's structure and ground state.", "The gap in r²SCAN is typically 20 to 30% too narrow, by our tests."], "values": {"r²SCAN_gap_without_the_coupling_eV": 5.15, "r²SCAN_gap_with_the_coupling_eV": 5.15, "valence_top_at": "near k = (0.5, 0.25, −0.5)", "conduction_bottom_at": "Γ", "valence_spin_splitting_meV": 0, "valence_spin_splitting_coefficient_α_eV_Å": 0, "conduction_spin_splitting_meV": 0, "conduction_spin_splitting_coefficient_α_eV_Å": 0}, "structure": {"cell": {"a": 4.893, "b": 6.144, "c": 8.885, "beta": 92.16}, "sites": [["Na", "2e", 0.0586, 0.25, 0.3847], ["Ge", "2e", 0.7597, 0.25, 0.8386], ["C", "2e", 0.6116, 0.25, 0.584], ["P", "2e", 0.2836, 0.25, 0.0662], ["O", "2e", 0.1051, 0.25, 0.9225], ["O", "2e", 0.4547, 0.25, 0.7001], ["O", "2e", 0.5367, 0.25, 0.4504], ["O", "2e", 0.584, 0.25, 0.0197], ["O", "2e", 0.8745, 0.25, 0.6309], ["O", "4f", 0.2266, 0.0561, 0.169]], "relaxed_in": "r²SCAN", "starting_structure": "a calculated one from the Alexandria database"}, "ground_state": {"method": "r²SCAN", "program": "dft", "energy_above_hull_meV_per_atom": 28, "magnetic_order": "none"}, "notes_on_the_results": {"notes": ["Without the coupling, neither edge is a threefold level that lies clear of the other bands, so no split-off energy is given.", "The remaining notes are on the crystal's structure and ground state.", "The crystal's relaxation began in space group P2_1 with 22 atoms in the primitive cell, and ended within 0.03 Å of the higher symmetry of space group P2_1/m."]}, "run_times": {"this_property": ["r²SCAN+SOC single point with band energies (22 atoms, 36 k-points, with a search for the band edges over many further k-points): 22 s on 16 vCPUs (Intel Xeon)."]}}